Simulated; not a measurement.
{"formula": "Li6UO6", "space_group": "R-3m", "property": "relaxed structure and formation energy", "method": {"name": "r²SCAN", "program": "dft", "known_error": "On compounds of Pa to Cm in our tests, with or without rVV10, it missed over 50 measured formation enthalpies by 0.07 to 0.08 eV per atom and 147 volumes by 2.2% on average."}, "notes": ["A learned potential took the relaxation's first steps, and DFT finished it. No distortion of lower symmetry was looked for, except any that an order of spins or orbitals brings, so the crystal may be unstable against one.", "The values with spin–orbit coupling rest on a further run, with no atom moved. All the others leave it out. With Pa to Cm we haven't tested the coupling's effect on the formation energy against measurement, and it can differ much between functionals and between programs.", "The hull is built from a list of measured and predicted phases of these elements, in the same method. Most of those were relaxed by a learned potential and then loosely by DFT, which in a few left the potential's cell as it was.", "In our tests the cohesive energies of Th to Cm missed by up to 1 eV per atom.", "The formation energy is relative to bcc Li, α-U and O₂ molecules.", "Our list of phases has no other structure of this formula, so none was compared.", "Uranium has no stable isotope, so this crystal is radioactive.", "Where empty 5f levels set the gap, that in r²SCAN can be far narrower than a hybrid functional's, and we haven't tested it against measurement.", "With spin–orbit coupling a gap in r²SCAN is usually too narrow, so it needn't be nearer the real one than the gap without."], "structure": {"cell": {"a": 8.368, "c": 7.353}, "sites": [["Li", "18f", 0.3551, 0, 0], ["U", "3a", 0, 0, 0], ["O", "18h", 0.1241, 0.8759, 0.1456]], "relaxed_in": "r²SCAN", "before_relaxation": {"source": "a calculated one from the Materials Project", "space_group": "R-3m", "cell": {"a": 8.345, "c": 7.32}, "sites": [["Li", "18f", 0.3551, 0, 0], ["U", "3a", 0, 0, 0], ["O", "18h", 0.1245, 0.8755, 0.1454]]}}, "values": {"formation_energy_eV_per_atom": -2.568, "energy_above_hull_meV_per_atom": 0, "cohesive_energy_eV_per_atom": 5.03, "band_gap_eV": 2.39, "gap_is_direct": true, "least_direct_gap_eV": 2.39, "density_g_per_cm3": 4.2, "volume_Å3_per_atom": 11.43, "magnetic_order": "none", "formation_energy_with_spin_orbit_eV_per_atom": -2.589, "band_gap_with_spin_orbit_eV": 2.03, "least_direct_gap_with_spin_orbit_eV": 2.03, "dimensions_of_bonding": 3, "is_polar": false, "nearest_neighbours_Å": {"Li–O": 1.94, "U–O": 2.09}, "neighbours": {"Li": "4 O (2 at 1.94 and 2 at 1.99 Å) [LiO₄, with angles of 89, 102, 103 and 133°]", "U": "6 O at 2.09 Å [UO₆ octahedron, angles 84 to 96°]", "O": "4 Li (2 at 1.94 and 2 at 1.99 Å) and 1 U at 2.09 Å"}, "shortest_distances_of_other_pairs_Å": {"Li–Li": 2.43, "Li–U": 2.97}, "lowest_mixture_of_other_formulas": [{"formula": "Li4UO5", "space_group": "I4/m", "share_of_atoms": 0.769, "formation_energy_eV_per_atom": -2.711, "structure_is_from": "the Materials Project"}, {"formula": "Li2O", "space_group": "Fm-3m", "share_of_atoms": 0.231, "formation_energy_eV_per_atom": -1.982, "structure_is_from": "the Materials Project"}], "energy_above_that_mixture_meV_per_atom": -25}, "measured": ["Measured: volume 11.35 Å³/atom (diffraction)."], "notes_on_the_results": {"notes": ["Through its 4 O, Li shares edges with 3 Li and 1 U, and corners with 6 Li (Li–O–Li 97 to 137°) and 2 U. Through its 6 O, U shares edges with 6 Li, and corners with 12 Li.", "The relaxed crystal is itself among the listed phases, one from the Materials Project, and the Materials Project or the COD lists a sample in its space group.", "No moments survive from a start with parallel spins.", "The band gap is direct, at the zone-boundary point k = (0, 1, 0.5). Here k is in the reciprocal axes of the conventional cell."]}, "run_times": {"relaxation_and_ground_state": ["r²SCAN single point, 3 runs (13 atoms): from 5 s (54 k-points) to 13 s (80 k-points, spin-polarised) on 4 vCPUs (AMD EPYC), summing to 29 s.", "r²SCAN relaxation (13 atoms, 80 k-points, 5 steps): 19 s on 4 vCPUs (AMD EPYC).", "r²SCAN single point with band energies, 2 runs (13 atoms, 80 k-points): 7 s (bands at 19 k-points) and 10 s (bands at 66 k-points) on 4 vCPUs (AMD EPYC).", "r²SCAN+SOC single point with band energies (13 atoms, 54 k-points, bands at 8 k-points): 30 s on 4 vCPUs (AMD EPYC).", "r²SCAN+SOC single point with band energies (13 atoms, 54 k-points, with a search for the band edges over many further k-points): 32 s on 16 vCPUs (AMD EPYC).", "Together these used 15 vCPU-minutes."]}}